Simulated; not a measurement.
{"formula": "Hf0.743Zr0.257S2", "space_group": "P-3m1", "property": "random alloy", "of": {"alloy": "Hf1-xZrxS2", "x": 0.257}, "method": {"name": "r²SCAN+rVV10 on a special quasirandom cell of 105 atoms, at 0 K and without the entropy of mixing; the gap is HSE06's without spin–orbit coupling, self-consistent on one k-point, plus what a dense mesh adds in the end members, and with degenerate band edges averaged", "program": "The DFT code, and icet 4.0 for the arrangement", "known_error": "In our tests on 150 semiconductors to which it gave 1 to 4 eV, HSE06 missed the measured gap by 0.3 eV on average, and was up to about 1 eV too narrow in ionic ones; in 15 alloys, mostly of tetrahedral semiconductors, its bowing was 0.2 eV off on average."}, "notes": ["A point with no name holds a band edge of an end member, and in the alloy may lie on a valley's slope.", "The distances are means over each shared site's 6 nearest atoms.", "The formation energy is relative to hcp Hf, ω-Zr (lower in r²SCAN+rVV10 than its usual form) and orthorhombic S₈.", "Our list of phases has no other structure of this formula, so none was compared.", "Coordinates of k are in the reciprocal axes of the conventional cell."], "values": {"band_gap_eV": 1.78, "band_gap_with_spin_orbit_eV": 1.78, "gap_type": "indirect", "valence_top_at": "near k = (0.07, 0.02, 0)", "conduction_bottom_at": "L", "least_direct_gap_at_the_points_calculated_eV": 2.68, "gaps_to_the_conduction_edge_at_other_points_eV": {"M": 1.92, "near k = (0, 0.29, 0.26)": 2.14}, "bowing_at_this_x_eV": 0.12, "end_members_gaps_in_this_structure_eV": {"HfS2": 1.85, "ZrS2": 1.67}, "mixing_energy_meV_per_atom": 0.4, "interaction_parameter_eV_per_shared_site": 0.007, "formation_energy_eV_per_atom": -1.803, "density_g_per_cm3": 5.42, "volume_Å3_per_atom": 22.49, "volume_above_vegards_law_percent": 0.0, "mean_nearest_neighbour_distances_Å": {"Hf–S": 2.54, "Zr–S": 2.56}}, "structure": {"cell": {"a": 3.642, "c": 5.871}, "sites": [[{"Hf": 0.743, "Zr": 0.257}, "1a", 0, 0, 0], ["S", "2d", "1/3", "2/3", 0.2451]], "relaxed_in": "r²SCAN+rVV10", "starting_structure": "one between the relaxed HfS2 and ZrS2, both begun in the structure of HfS2, which is a calculated one from the Materials Project"}, "ground_state": {"method": "r²SCAN+rVV10", "program": "dft", "energy_above_hull_meV_per_atom": 0}, "notes_on_the_results": {"notes": ["The structure is the supercell's average, in HfS2's symmetry, and the atoms lie up to 0.03 Å from its sites. A learned potential took the relaxation's first steps, and DFT finished it."]}, "run_times": {"this_property": ["r²SCAN+rVV10 single point, 5 runs (3 atoms): from 2 s (144 k-points) to 11 s (196 k-points, spin-polarised) on 4 vCPUs (AMD EPYC), summing to 26 s.", "r²SCAN+rVV10 relaxation, 4 runs (3 atoms): from 9 s (700 k-points, 5 steps) to 28 s (196 k-points, 9 steps) on 4 vCPUs (AMD EPYC), summing to 70 s.", "r²SCAN+rVV10 relaxation (105 atoms, 2×2×2 k-mesh, 5 steps): 13 min on 16 vCPUs (AMD EPYC).", "r²SCAN+rVV10 single point with band energies, 7 runs (3 atoms): from 2 s (196 k-points, bands at 12 k-points) to 4 s (196 k-points, bands at 119 k-points) on 4 vCPUs (AMD EPYC), summing to 20 s.", "r²SCAN+rVV10 single point with band energies (105 atoms, 1 k-point, bands at 19 k-points): 38 min on 16 vCPUs (AMD EPYC).", "r²SCAN+rVV10+SOC single point with band energies, 3 runs (3 atoms): from 8 s (144 k-points, bands at 11 k-points) to 10 s (35 k-points, bands at 7 k-points) on 4 vCPUs (AMD EPYC), summing to 26 s.", "The learned potential PET-MAD, first guess at the structure, which DFT may not use (3 atoms): 12 s on 4 vCPUs (AMD EPYC).", "The learned potential PET-MAD, relaxations of the shaken end members, with the choice of their supercell (105 atoms): 51 s on 4 vCPUs (AMD EPYC).", "HSE06 single point with band energies, 4 runs (3 atoms, bands at 7 k-points): from 16 s to 32 s (both of those: 35 k-points) on 16 vCPUs (AMD EPYC), summing to 1.8 min.", "icet and the learned potential PET-MAD, search for a special quasirandom structure, and its relaxation to start DFT from (105 atoms): 47 s on 4 vCPUs (AMD EPYC).", "HSE06 single point with unfolded bands (105 atoms, 1 k-point, bands at 6 k-points): 57 min on 32 vCPUs (Intel Xeon).", "Together these used 45 vCPU-hours.", "Of these, the runs added for a random alloy's supercell used 45 vCPU-hours.", "Its runs, timed or not, include those on its pure end members."]}}